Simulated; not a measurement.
{"formula": "Ag2ScTi2S6", "space_group": "P-31m", "property": "electric field gradients and quadrupole couplings", "method": {"name": "r²SCAN", "program": "dft", "known_error": "In our tests on 74 crystals, none a known magnet or with a U, 83 quadrupole couplings lay typically 10% from the measured ones, but small ones can be far off, and in four salts with nearly degenerate d orbitals Fe's Mössbauer splittings were mostly 1.6 to 3 times too large."}, "notes": ["The gradients are for atoms at rest. Vzz is the tensor's principal value of largest size. A coupling is the size of eQVzz/h, for the isotope's tabulated quadrupole moment Q (Stone, IAEA, INDC(NDS)-0833, 2021).", "The gradients are those of the magnetic state, whose order, uneven filling of the orbitals or slight distortion can give a site a gradient or an asymmetry that the structure's symmetry forbids. Where it makes a site's atoms differ, the largest is given. An NQR line leaves out the hyperfine field of that order, which would split it.", "The remaining notes are on the crystal's structure and ground state.", "Without a U, r²SCAN can turn an insulating sulfide or selenide with moments into a metal, as r²SCAN did GaV₄S₈ in our tests, though most such metals had no gap in HSE06 either."], "caution": "Some of these results are doubtful; see the notes after them.", "structure": {"cell": {"a": 6.182, "c": 6.459}, "sites": [["Ag", "2c", "1/3", "2/3", 0], ["Sc", "1b", 0, 0, 0.5], ["Ti", "2d", "1/3", "2/3", 0.5], ["S", "6k", 0.3422, 0, 0.2808]], "relaxed_in": "r²SCAN", "starting_structure": "a calculated one from the Alexandria database"}, "values": {"sites": {"Ag": {"Vzz_1e21_V_per_m2": -2.01, "asymmetry": 0.0}, "Sc": {"Vzz_1e21_V_per_m2": -0.59, "asymmetry": 0.0, "Vzz_axis": "along c", "isotope": "45Sc", "quadrupole_coupling_size_MHz": 3.15, "highest_NQR_line_MHz": 0.675}, "Ti": {"Vzz_1e21_V_per_m2": -0.8, "asymmetry": 0.0, "isotope": "49Ti", "quadrupole_coupling_size_MHz": 4.77, "highest_NQR_line_MHz": 1.02}, "S": {"Vzz_1e21_V_per_m2": -2.86, "asymmetry": 0.31, "isotope": "33S", "quadrupole_coupling_size_MHz": 4.79, "highest_NQR_line_MHz": 2.44}}}, "ground_state": {"method": "r²SCAN", "program": "dft", "energy_above_hull_meV_per_atom": 47, "magnetic_order": "antiferromagnetic"}, "notes_on_the_results": {"notes": ["At Ag, Ti and S, a coarser mesh of k-points may change the gradient by up to a quarter, or by 0.04 × 10²¹ V/m² where it is small.", "The remaining notes are on the crystal's structure and ground state.", "DFT often gives a metal weak moments that the real one lacks, so this one's may not be real.", "The ground state's Fermi level lies about 0.3 eV above a gap of about 0.6 eV, with 2 electrons between them for every 22 atoms."]}, "run_times": {"this_property": ["r²SCAN single point with electric field gradients, 2 runs (22 atoms, spin-polarised): 30 s (256 k-points) and 48 s (605 k-points) on 16 vCPUs (AMD EPYC)."]}}